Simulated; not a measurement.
{"formula": "RbHgSbSe3", "space_group": "P2_1/c", "property": "relaxed structure and formation energy", "method": {"name": "r²SCAN+rVV10", "program": "dft"}, "notes": ["A learned potential took the relaxation's first steps, and DFT finished it. No distortion of lower symmetry was looked for, except any that an order of spins or orbitals brings, so the crystal may be unstable against one.", "The values with spin–orbit coupling rest on a further run, with no atom moved. All the others leave it out.", "The hull is built from a list of measured and predicted phases of these elements, in the same method. Most of those were relaxed by a learned potential and then loosely by DFT, which in a few left the potential's cell as it was.", "A label such as Se1 counts that element's sites, in the structure's order.", "Our list of phases has no other structure of this formula, so none was compared.", "The gap in r²SCAN+rVV10 is typically 20 to 30% too narrow, by our tests."], "structure": {"cell": {"a": 7.716, "b": 11.276, "c": 8.885, "beta": 106.77}, "sites": [["Rb", "4e", 0.0083, 0.2364, 0.3786], ["Hg", "4e", 0.411, 0.7488, 0.4779], ["Sb", "4e", 0.4367, 0.0014, 0.2334], ["Se", "4e", 0.2241, 0.5504, 0.4558], ["Se", "4e", 0.2233, 0.5519, 0.9044], ["Se", "4e", 0.3647, 0.2295, 0.2165]], "relaxed_in": "r²SCAN+rVV10", "before_relaxation": {"source": "a measured one from the Crystallography Open Database", "space_group": "P2_1/c", "cell": {"a": 7.758, "b": 11.234, "c": 8.849, "beta": 106.6}, "sites": [["Rb", "4e", 0.016, 0.2376, 0.381], ["Hg", "4e", 0.4082, 0.749, 0.4771], ["Sb", "4e", 0.4393, 0, 0.234], ["Se", "4e", 0.2275, 0.5511, 0.4577], ["Se", "4e", 0.2276, 0.5524, 0.9043], ["Se", "4e", 0.3728, 0.2285, 0.2185]]}}, "values": {"formation_energy_eV_per_atom": -0.631, "energy_above_hull_meV_per_atom": 0, "cohesive_energy_eV_per_atom": 2.71, "band_gap_eV": 1.31, "gap_is_direct": false, "least_direct_gap_eV": 1.65, "density_g_per_cm3": 5.79, "volume_Å3_per_atom": 30.84, "magnetic_order": "none", "formation_energy_with_spin_orbit_eV_per_atom": -0.633, "band_gap_with_spin_orbit_eV": 1.31, "least_direct_gap_with_spin_orbit_eV": 1.61, "dimensions_of_bonding": 3, "is_polar": false, "nearest_neighbours_Å": {"Sb–Se": 2.6, "Hg–Se": 2.64, "Rb–Se": 3.45}, "neighbours": {"Rb": "8 Se at 3.45 to 3.89 Å and 2 Hg at 3.81 and 3.82 Å", "Hg": "4 Se (1 at 2.64, 1 at 2.65 and 2 at 2.78 Å) [HgSe₄ tetrahedron, angles 107 to 117°]", "Sb": "4 Se (3 at 2.60 to 2.63 and 1 at 3.40 Å) [SbSe₃ trigonal pyramid; 2 more Se at 3.54 to 3.56 Å]", "Se1": "1 Sb at 2.60 Å, 1 Hg at 2.64 Å (Sb–Se–Hg 86°) and 3 Rb (1 at 3.56, 1 at 3.66 and 1 at 3.89 Å)", "Se2": "1 Sb at 2.61 Å, 1 Hg at 2.65 Å (Sb–Se–Hg 87°) and 3 Rb (1 at 3.55, 1 at 3.63 and 1 at 3.64 Å)", "Se3": "2 Sb at 2.63 and 3.40 Å, 2 Hg at 2.78 Å and 2 Rb at 3.45 and 3.46 Å"}, "shortest_distances_of_other_pairs_Å": {"Hg–Sb": 3.59}, "lowest_mixture_of_other_formulas": [{"formula": "RbSbSe2", "space_group": "P-1", "share_of_atoms": 0.667, "formation_energy_eV_per_atom": -0.819, "structure_is_from": "the Materials Project"}, {"formula": "HgSe", "space_group": "P3_221", "share_of_atoms": 0.333, "formation_energy_eV_per_atom": -0.254, "structure_is_from": "the Materials Project"}], "energy_above_that_mixture_meV_per_atom": 0}, "measured": ["Measured at an unlisted temperature: a = 7.758 Å, b = 11.234 Å, c = 8.849 Å and β = 106.60° (Acta Chimica Sinica 58, 326, 2000; COD 6000133). The relaxed volume is 0.1% larger. In the measured cell, the relaxed fractional coordinates put every atom within 0.07 Å of its measured place.", "The measured optical gap is about 1.7 eV, at an unstated temperature, by diffuse reflectance, taken here to be of the form with space group P2_1/c (Chen et al., 1999).", "Measured: volume 30.79 Å³/atom (diffraction)."], "notes_on_the_results": {"notes": ["Through its 4 Se, Hg shares edges with 2 Sb, and corners with 2 Hg (Hg–Se–Hg 106°) and 2 Sb. Through its 4 Se, Sb shares edges with 2 Hg, and corners with 2 Hg and 2 Sb (Sb–Se–Sb 143°). That count leaves out Rb.", "The formation energy is relative to bcc Rb, solid Hg, rhombohedral Sb and trigonal Se.", "The HgSe in the mixture lies 24 meV per atom below its usual form, which is in space group F-43m (COD 9000047).", "The relaxed crystal is itself among the listed phases, one from the Materials Project, and the Materials Project or the COD lists a sample in its space group.", "No moments survive from a start with parallel spins.", "The band gap is indirect, from a point near k = (0.08, 0, −0.43) to Γ. The least direct gap lies at Γ. Here k is in the reciprocal axes of the conventional cell."], "on_the_method": {"known_error": "On compounds with a large volume per atom in our tests, it missed measured formation enthalpies by 0.06 eV per atom and volumes by 1.7% on average. Its competing phases and elements may have used any of our builds. Put on one zero, their energies agreed within 0.13 meV per atom in nine of ten, but about one magnetic run in fifty ended in another state."}}, "run_times": {"relaxation_and_ground_state": ["r²SCAN+rVV10 single point, 2 runs (24 atoms): 17 s (12 k-points, spin-polarised) and 21 s (60 k-points) on 16 vCPUs (AMD EPYC).", "r²SCAN+rVV10 single point (24 atoms, 8 k-points): 18 s on 4 vCPUs (AMD EPYC).", "r²SCAN+rVV10 relaxation (24 atoms, 12 k-points, 7 steps): 22 s on 16 vCPUs (AMD EPYC).", "r²SCAN+rVV10 single point with band energies, 3 runs (24 atoms, 12 k-points): from 18 s (bands at 20 k-points) to 34 s (bands at 62 k-points) on 16 vCPUs (AMD EPYC), summing to 71 s.", "r²SCAN+rVV10+SOC single point with band energies (24 atoms, 8 k-points, bands at 14 k-points): 39 s on 16 vCPUs (AMD EPYC).", "Together these used 47 vCPU-minutes."]}}